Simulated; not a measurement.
{"formula": "C4H10Cl4HfSe2", "space_group": "P2_1", "property": "Bader charges", "method": {"name": "r²SCAN+rVV10, with Bader's analysis of the density", "program": "our DFT code", "known_error": "In our tests on over 100 crystals, our DFT code's and VASP's mean charges of an element differed by 0.01 e in the median, and by about 0.3 e at most, in perchlorates, where our DFT code's match a calculation with all the electrons."}, "notes": ["Sites are numbered by element in the order of the structure's list, and are given only where an element's atoms differ by 0.05 e or more.", "A Bader charge is not an oxidation state: in a salt it's usually smaller, and in an alloy it also counts how the atoms share the space.", "Our own script averages the atoms' charges, and gives any maximum of the density on a bond between two like atoms of a non-metal or metalloid to those atoms.", "The values leave out spin–orbit coupling.", "The remaining notes are on the crystal's structure and ground state.", "In a crystal of molecules, the gap in r²SCAN+rVV10 was typically 35 to 45% narrower than by G₀W₀ in our tests."], "structure": {"cell": {"a": 7.407, "b": 11.528, "c": 8.067, "beta": 116.03}, "sites": [["Hf", "2a", 0.1816, -0.0008, 0.2578], ["C", "2a", 0.0253, 0.0882, 0.7456], ["C", "2a", 0.3083, 0.3542, 0.6537], ["C", "2a", 0.3994, 0.8813, 0.9517], ["C", "2a", 0.449, 0.0077, 0.9503], ["H", "2a", 0.0582, 0.1225, 0.6362], ["H", "2a", -0.0116, -0.0035, 0.7265], ["H", "2a", 0.0973, 0.6364, 0.2472], ["H", "2a", 0.2198, 0.3063, 0.7081], ["H", "2a", 0.2474, 0.8602, 0.8508], ["H", "2a", 0.2762, 0.4465, 0.6462], ["H", "2a", 0.2822, 0.3211, 0.5186], ["H", "2a", 0.4049, 0.5312, 0.9398], ["H", "2a", 0.4489, 0.0313, 0.819], ["H", "2a", 0.504, 0.8274, 0.9235], ["Se", "2a", 0.2584, 0.1136, 0.981], ["Se", "2a", 0.4096, 0.825, 0.1846], ["Cl", "2a", 0.0361, 0.6504, 0.7443], ["Cl", "2a", 0.0772, 0.3957, 0.9939], ["Cl", "2a", 0.1996, 0.8725, 0.4938], ["Cl", "2a", 0.4891, 0.0998, 0.442]], "relaxed_in": "r²SCAN+rVV10", "starting_structure": "a measured one from the Crystallography Open Database"}, "values": {"mean_charges_e": {"Hf": 2.37, "C": -0.2, "H": 0.08, "Se": 0.13, "Cl": -0.66}, "charges_of_unlike_sites_e": {"C1": -0.23, "C2": -0.24, "C3": -0.17, "C4": -0.17}, "mean_basin_volumes_Å3": {"Hf": 12.2, "C": 10.4, "H": 6.3, "Se": 26.0, "Cl": 33.3}}, "ground_state": {"method": "r²SCAN+rVV10", "program": "our DFT code", "energy_above_hull_meV_per_atom": 53, "magnetic_order": "none"}, "notes_on_the_results": {"notes": ["The basins leave out 2% of the cell, where the density is under 0.001 electrons per bohr³."]}, "run_times": {"this_property": ["Our DFT code, r²SCAN+rVV10 single point with Bader charges (42 atoms, 72 k-points): 37 s on 16 vCPUs (AMD EPYC)."]}}